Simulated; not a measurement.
{"formula": "LaSbTe", "space_group": "P4/nmm", "property": "Seebeck coefficient against doping and temperature", "of": {"carriers": "holes"}, "method": {"name": "Boltzmann equation at a constant relaxation time, on HSE06's bands with spin–orbit coupling, as our own script fitted them to its levels and r²SCAN's", "program": "The DFT code and BoltzTraP2 26.3.1", "known_error": "In our tests on five undoped semimetals at 300 K, it had the wrong sign in two, and missed the measured coefficients by 8 to 79 μV/K, while it gave another, Fe₂VAl, a false gap of about 1 eV. In later tests with the DFT code on ScAs and WSi₂, whose bands overlap by over 1 eV, it had the right signs, and missed their small coefficients by up to 7 μV/K. Our only test on a doped crystal whose bands overlap by over 0.1 eV in r²SCAN was Cu₃SbSe₄, which is really a semiconductor, and there it missed measured coefficients by up to 370 μV/K."}, "notes": ["BoltzTraP2 interpolated the bands from 634 k-points that symmetry leaves distinct, and misses further points near the edges by about 20 meV.", "Each mass is that of one parabolic band with as many holes and the same conductivity or Seebeck coefficient. Those are of the holes alone, and count the undoped crystal's own among them.", "The values without an axis are for grains of all orientations side by side.", "While one sign of carrier conducts, the coefficient depends on how the relaxation time changes with energy, and not on its length. The second set of values has scattering in proportion to the density of states, which in doped crystals missed measurements by more, nearly always falling short, and sometimes had the wrong sign. Among undoped semimetals it had the measured sign in CoSi, NbP, NbAs, TaAs and ScAs, but on r²SCAN's bands not in Fe₂VAl.", "Doping only moves the Fermi level in the static crystal's bands, which is crude at 10²¹ per cm³. Phonon drag and polarons are left out, and whether the crystal can be so doped or so heated isn't calculated."], "caution": "Some of these results are doubtful; see the notes after them.", "values": {"seebeck_coefficient_microvolt_per_K": null}, "structure": {"origin_choice": 2, "cell": {"a": 4.397, "c": 9.637}, "sites": [["La", "2c", 0.25, 0.25, 0.2773], ["Sb", "2a", 0.75, 0.25, 0], ["Te", "2c", 0.25, 0.25, 0.6274]], "relaxed_in": "r²SCAN+rVV10", "starting_structure": "a calculated one from the Materials Project"}, "ground_state": {"method": "r²SCAN+rVV10", "program": "dft", "energy_above_hull_meV_per_atom": 0, "magnetic_order": "none"}, "notes_on_the_results": {"notes": ["The interpolation misses further points near the edges by about 20 meV, which is more than our check allows. So the figures are only a guide, and aren't counted as this crystal's values.", "The bands are r²SCAN's, corrected by a fit to HSE06's own levels at 74 k-points. Near the edges the fit misses a point that is left out of it by about 8 meV, on average.", "The bands have an overlap of 0.31 eV, against an overlap of 0.31 eV in r²SCAN with spin–orbit coupling. A narrow gap or an overlap can change much with the method, and these results with it. HSE06 was made self-consistent on a thin k-mesh, which can widen a narrow gap by about 0.05 eV. HSE06 places f bands only roughly, so these results would be unreliable if the narrow f bands of La lay near a band edge, which this calculation doesn't tell.", "Within 0.3 eV of their top, the valence bands have maxima at Γ (one valley), at a point near k = (0.32, 0.11, 0.5) (8 valleys, 0.07 eV lower), at a point near k = (0.27, 0.14, 0.38) (16 valleys, 0.09 eV lower), at a point near k = (0.27, 0.14, 0.25) (16 valleys, 0.11 eV lower) and further off at other points. Here k is in the reciprocal axes of the conventional cell. Valleys with a barrier of under 15 meV between them count as one.", "If the real crystal has a gap, even HSE06 may leave it too narrow or closed, since the structure was relaxed without one, which can move the bonds that set it.", "The undoped crystal's own electrons and holes change the coefficient by 10 μV/K or more up to 10²¹ per cm³ at 300 K, up to 10²¹ at 600 K and up to 10²¹ at 900 K, and the second set's often at heavier doping and lower temperature too. Those values, of which some even have their sign reversed, hang on the overlap, and on giving electrons and holes the same relaxation time.", "The undoped values hang on the overlap, and the coefficient above all on the assumption that electrons and holes have the same relaxation time.", "The highest power factor is sought among the dopings of 10¹⁷ to 10²¹ per cm³ that give the coefficient the carriers' own sign, and leave the Fermi level within 0.5 eV of the overlap. At 600 and 900 K it is still rising at one of those limits. At 300, 600 and 900 K its coefficient is under 100 μV/K in size, so the carriers' own conduction of heat would leave a poor thermoelectric."]}, "run_times": {"this_property": ["r²SCAN single point, 2 runs (6 atoms): 9 s (64 k-points) and 15 s (486 k-points) on 4 vCPUs (AMD EPYC).", "r²SCAN single point with band energies, 3 runs (6 atoms, 256 k-points): from 16 s (bands at 35 k-points) to 21 s (bands at 126 k-points) on 4 vCPUs (AMD EPYC), summing to 53 s.", "r²SCAN single point with band energies (6 atoms, 256 k-points, bands at 380 k-points): 11 s on 16 vCPUs (AMD EPYC).", "r²SCAN+SOC single point with band energies, 9 runs (6 atoms, 294 k-points): from 13 s (bands at 6 k-points) to 47 s (bands at 134 k-points) on 16 vCPUs (AMD EPYC), summing to 4.2 min.", "Gaussian-process model of a hybrid's correction to the bands, 4 runs: 2 to 4 s each on 4 vCPUs (Intel Xeon), summing to 10 s.", "HSE06+SOC single point with band energies, 3 runs (6 atoms, 18 k-points, light settings): from 2.0 min (bands at 20 k-points) to 2.6 min (bands at 28 k-points) on 16 vCPUs (AMD EPYC), summing to 6.8 min.", "BoltzTraP2, band interpolation and Boltzmann transport (6 atoms, 6 bands, 634 irreducible k-points): 13 s on 4 vCPUs (Intel Xeon).", "BoltzTraP2, band interpolation and search for valleys (6 atoms, 6 bands, 634 irreducible k-points): 12 s on 4 vCPUs (Intel Xeon).", "Together these used 3.1 vCPU-hours."]}}